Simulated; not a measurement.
{"formula": "C2Br2F4", "space_group": "P2_1/c", "property": "effective masses", "method": {"name": "r²SCAN+rVV10 without spin–orbit coupling or phonons, as the bare bands' conductivity masses, averaged over each edge's carriers at 300 K", "program": "The DFT code and BoltzTraP2 26.3.1"}, "notes": ["A carrier's mass is the harmonic mean over directions.", "The distance to the next band is the least at one k-point, among the states within 0.1 eV of the edge.", "Spin–orbit coupling splits a degenerate valence top, and can make the holes' density-of-states mass lighter.", "Coordinates of k are in the reciprocal axes of the conventional cell.", "The remaining notes are on the crystal's structure and ground state.", "In a crystal of molecules, the gap in r²SCAN+rVV10 was typically 35 to 45% narrower than by G₀W₀ in our tests."], "caution": "Some of these results are doubtful; see the notes after them.", "values": {"electron_mass_mₑ": 2.9, "electron_masses_by_direction_mₑ": {"at 24° from [101]": 1.3, "along b": 5.9, "at 3° from [10−1]": 12}, "electron_density_of_states_mass_mₑ": 4.2, "effective_density_of_conduction_states_at_300_K_per_cm3": 2.2e+20, "conduction_bottom_at": "Γ", "distance_to_the_next_conduction_band_eV": 0.12, "hole_mass_mₑ": 4.1, "hole_masses_by_direction_mₑ": {"at 6° from c": 2.9, "at 6° from the normal to the bc plane": 4.8, "along b": 5.9}, "hole_density_of_states_mass_mₑ": 6.9, "effective_density_of_valence_states_at_300_K_per_cm3": 4.6e+20, "valence_top_at": "zone-boundary point k = (0.5, 0, 0)", "distance_to_the_next_valence_band_eV": 0.0}, "structure": {"cell": {"a": 5.874, "b": 6.131, "c": 8.331, "beta": 113.75}, "sites": [["C", "4e", 0.022, 0.1025, 0.4537], ["Br", "4e", 0.3491, 0.2239, 0.5895], ["F", "4e", 0.0036, 0.0483, 0.2936], ["F", "4e", 0.151, 0.752, 0.0621]], "relaxed_in": "r²SCAN+rVV10", "starting_structure": "a calculated one from the Materials Cloud three-dimensional crystals database, as copied in the data set Massive Atomic Diversity"}, "ground_state": {"method": "r²SCAN+rVV10", "program": "dft", "energy_above_hull_meV_per_atom": 144, "magnetic_order": "none"}, "notes_on_the_results": {"notes": ["Two bands meet at the valence top, to within 5 meV."], "on_the_method": {"known_error": "We have no test on crystals of molecules or on bands as narrow as its holes', whose masses depend strongly on the functional, and whose real carriers often hop as small polarons."}}, "run_times": {"this_property": ["r²SCAN+rVV10 single point with band energies, 5 runs (16 atoms, 36 k-points): from 7 s (bands at 63 k-points) to 18 s (bands at 293 k-points) on 16 vCPUs (AMD EPYC), summing to 63 s.", "r²SCAN+rVV10 single point with band energies (16 atoms, 36 k-points, bands at 1 k-point): 10 s on 4 vCPUs (AMD EPYC).", "BoltzTraP2, band interpolation and Boltzmann transport (16 atoms, 6 bands, 582 irreducible k-points): 6 s on 4 vCPUs (Intel Xeon).", "Together these used 18 vCPU-minutes."]}}